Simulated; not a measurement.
{"formula": "YCuSnSe2S", "space_group": "Cmcm", "property": "refractive index and optical absorption", "method": {"name": "r²SCAN by independent particles, moved to HSE06's gap, without excitons, local fields, phonons or spin–orbit coupling", "program": "dft", "known_error": "In our tests on 54 crystals with direct gaps over 1.2 eV, it missed the refractive index measured below the gap by 3% on average, while Abbe numbers were about a quarter too high, and absorption near the edge was often only half the measured."}, "notes": ["The onsets share the error of HSE06's gap. In our tests on 80 compounds of Cu or Ag, HSE06 missed the measured gap by 0.35 eV on average, and was usually too narrow.", "Coordinates of k are in the reciprocal axes of the conventional cell.", "The remaining notes are on the crystal's structure and ground state.", "r²SCAN puts Cu's and Ag's filled d levels too high, so such a compound's gap is typically 0.6 to 1.1 eV too narrow, and can close."], "values": {"refractive_index_at_long_wavelengths": 3.19, "electronic_permittivity": 10.2, "refractive_index_at_589_nm": 3.78, "refractive_index_at_589_nm_by_polarisation": {"along a": 3.88, "along b": 3.75, "along c": 3.7}, "birefringence_at_long_wavelengths": 0.122, "birefringence_at_589_nm": 0.174, "abbe_number": null, "onset_of_direct_absorption_at_1_per_μm_eV": 2.24, "onset_above_band_gap_eV": 0.23, "onset_of_direct_absorption_at_10_per_μm_eV": 2.56, "direct_absorption_at_589_nm_per_μm": 0, "efficiency_of_an_ideal_solar_cell_0.5_μm_thick_by_direct_absorption_percent": 15.6}, "structure": {"cell": {"a": 3.982, "b": 13.291, "c": 10.252}, "sites": [["Y", "4a", 0, 0, 0], ["Cu", "4c", 0, 0.4762, 0.25], ["Sn", "4c", 0, 0.7471, 0.25], ["Se", "8f", 0, 0.3556, 0.0689], ["S", "4c", 0, 0.0743, 0.25]], "relaxed_in": "r²SCAN", "starting_structure": "a calculated one from the Open Quantum Materials Database"}, "ground_state": {"method": "r²SCAN", "program": "dft", "energy_above_hull_meV_per_atom": 67, "magnetic_order": "none"}, "notes_on_the_results": {"notes": ["Every transition is moved up by 0.45 eV, which makes the least direct gap 2.20 eV, as in HSE06. The band gap in HSE06 is 2.01 eV, and without phonons nothing is absorbed between the two.", "The transition across r²SCAN's least direct gap, at the zone-boundary point k = (0, 1, 0), is weak: its Kane energy 2|p|²/m is 0.36 eV, as a mean over polarisations (1.1 along a, 0.00 along b and 0.00 along c). The first transition at that point whose mean Kane energy is 1 eV or more lies 0.43 eV higher.", "Some polarisation reaches 1 per μm at 2.22 eV, and at 2.36 eV all of them do, a spread of 0.14 eV. By axis, it is first reached at 2.22 eV along a, 2.23 eV along b and 2.36 eV along c.", "Up to 9 eV, the mean ε₂, smoothed, has a peak of 21 at 3.5 eV.", "The mean index rises by 0.7221 from 656 to 486 nm, for an Abbe number of 3.9, which doesn't count, since the crystal absorbs at or near those wavelengths.", "Sunlight (AM1.5G) offers 14.4 mA/cm² above the band gap of 2.01 eV, of which a film 500 nm thick on a mirror, with no reflection at its front, absorbs 9.9 by direct transitions. With only the radiative loss of a perfect absorber with that gap, a film's efficiency would be 15.6%."]}, "run_times": {"this_property": ["HSE06 single point with band energies (12 atoms, 81 k-points, bands at 6 k-points): 51 s on 16 vCPUs (AMD EPYC).", "r²SCAN single point with independent-particle optics, 2 runs (12 atoms, 80 k-points): 20 s (1 k-point for the optics, 31 empty bands) and 7.8 min (61 empty bands) on 4 vCPUs (AMD EPYC).", "Together these used 46 vCPU-minutes."]}}